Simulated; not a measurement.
{"formula": "Mg5Zn3", "space_group": "Cmmm", "property": "plasma frequency and Fermi velocity", "method": {"name": "r²SCAN", "program": "The DFT code and BoltzTraP2 26.3.1", "known_error": "In our tests on 28 metals, its plasma frequencies missed the measured ones by 13% in the median and were mostly too high, most of all in the magnets Fe and FeSn, at 1.7 and 2.6 times the measured."}, "notes": ["BoltzTraP2 interpolated the bands from 1596 irreducible k-points. The sums over the Fermi surface are at 300 K, without spin–orbit coupling. The plasma frequency is Drude's, unscreened. All electrons are taken to have one mean free path λ, which isn't calculated. Correlations that make electrons heavier are left out."], "caution": "The crystal's structure or ground state is in some doubt; see the notes after the results.", "structure": {"cell": {"a": 7.252, "b": 9.132, "c": 4.501}, "sites": [["Mg", "2a", 0, 0, 0], ["Mg", "4e", 0.25, 0.25, 0], ["Mg", "4h", 0.283, 0, 0.5], ["Zn", "2b", 0.5, 0, 0], ["Zn", "4j", 0, 0.225, 0.5]], "relaxed_in": "r²SCAN", "starting_structure": "a calculated one from the Alexandria database"}, "values": {"plasma_frequency_eV": 7.32, "rms_fermi_velocity_1e5_m_per_s": 11.0, "resistivity_times_mean_free_path_1e-16_ohm_m2": 10.5, "lowest_plasma_frequency_eV": 7.25, "highest_plasma_frequency_eV": 7.39, "resistivity_times_mean_free_path_along_best_axis_1e-16_ohm_m2": 10.3, "resistivity_times_mean_free_path_along_worst_axis_1e-16_ohm_m2": 10.6}, "ground_state": {"method": "r²SCAN", "program": "dft", "energy_above_hull_meV_per_atom": 58, "magnetic_order": "none"}, "notes_on_the_results": {"notes": ["The plasma frequency is 7.39 eV along c, 7.31 along a and 7.25 along b, with a root mean square of 7.32. On their own k-mesh, these sums have 0.31 states per eV and atom at the Fermi level.", "The resistivity times λ is 10.3 × 10⁻¹⁶ Ω m² along c, 10.6 along b and 10.6 along a, with a harmonic mean of 10.5.", "The remaining notes are on the crystal's structure and ground state.", "Another structure of this formula, one built by analogy with a form of Mg₅Hg₃, in space group P6_3/mcm, lies 25 meV per atom below the crystal."]}, "run_times": {"this_property": ["r²SCAN single point with band energies (8 atoms, 288 k-points, bands at 92 k-points): 23 s on 4 vCPUs (Intel Xeon).", "r²SCAN single point with band energies, 7 runs (8 atoms, 288 k-points): from 9 s (bands at 250 k-points) to 17 s (bands at 798 k-points) on 16 vCPUs (Intel Xeon), summing to 92 s.", "BoltzTraP2, band interpolation and Boltzmann transport, 4 runs (8 atoms): from 9 s (8 bands, 250 irreducible k-points) to 24 s (8 bands, 1,596 irreducible k-points) on 4 vCPUs (AMD EPYC), summing to 65 s.", "Together these used 30 vCPU-minutes."]}}